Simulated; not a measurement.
{"formula": "CsRbHfTe3", "space_group": "C2/c", "property": "Bader charges", "method": {"name": "r²SCAN+rVV10, with Bader's analysis of the density", "program": "our DFT code", "known_error": "In our tests on over 100 crystals, our DFT code's and VASP's mean charges of an element differed by 0.01 e in the median, and by about 0.3 e at most, in perchlorates, where our DFT code's match a calculation with all the electrons."}, "notes": ["Sites are numbered by element in the order of the structure's list, and are given only where an element's atoms differ by 0.05 e or more.", "A Bader charge is not an oxidation state: in a salt it's usually smaller, and in an alloy it also counts how the atoms share the space.", "Our own script averages the atoms' charges, and gives any maximum of the density on a bond between two like atoms of a non-metal or metalloid to those atoms.", "The values leave out spin–orbit coupling.", "The remaining notes are on the crystal's structure and ground state.", "The gap in r²SCAN+rVV10 is typically 20 to 30% too narrow, by our tests."], "structure": {"cell": {"a": 8.032, "b": 17.473, "c": 7.573, "beta": 109.03}, "sites": [["Cs", "4e", 0, 0.2475, 0.25], ["Rb", "4e", 0, 0.6041, 0.25], ["Hf", "4e", 0, 0.9575, 0.25], ["Te", "4e", 0, 0.8011, 0.25], ["Te", "8f", 0.2295, 0.0495, 0.5214]], "relaxed_in": "r²SCAN+rVV10", "starting_structure": "a calculated one from the Alexandria database"}, "values": {"mean_charges_e": {"Cs": 0.78, "Rb": 0.79, "Hf": 1.82, "Te": -1.13}, "charges_of_unlike_sites_e": {"Te1": -1.17, "Te2": -1.11}, "mean_basin_volumes_Å3": {"Cs": 43.1, "Rb": 30.5, "Hf": 16.8, "Te": 53.5}}, "ground_state": {"method": "r²SCAN+rVV10", "program": "our DFT code", "energy_above_hull_meV_per_atom": 39, "magnetic_order": "none"}, "run_times": {"this_property": ["Our DFT code, r²SCAN+rVV10 single point with Bader charges (12 atoms, 90 k-points): 10 s on 16 vCPUs (AMD EPYC)."]}}